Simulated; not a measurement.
{"formula": "BiVO4", "space_group": "I4_1/a", "property": "point defect", "of": {"defect": "Pb on Bi's site"}, "method": {"name": "r²SCAN supercell at one k-point, searched from several starting structures in PBEsol, relaxed in VASP, given its energies by single points in our DFT code, corrected for its size, and set against HSE06's band edges", "program": "VASP 6.6.1 for the supercells' structures, with our DFT code for their energies, our DFT code for the band edges and the permittivity, and pydefect 0.10.1 for the correction", "known_error": "Twenty-four acceptors' levels were 0.26 eV from measured ones on average, and mostly too deep; formation energies were 0.5 eV off for Schottky and Frenkel pairs, nearly all in halides, and a like calculation of neutral oxygen vacancies was 0.8 eV off. All those tests but the oxygen vacancies' had VASP's energies for the supercells, and not our DFT code's. The cells weren't relaxed again in our DFT code, which would usually change the energies only slightly. A capture's relaxation and emission peak are more sensitive to that."}, "notes": ["Charges from +1 to −1 were calculated, in a supercell of 60 atoms whose images lie 10.0 Å apart. There, at one mean-value k-point, away from Γ, VASP relaxed seven defect structures with PBEsol, and then, with r²SCAN, the best at each charge that the defect held. A relaxation stops, often at its first step in the second functional, once it is predicted to gain under 4 meV more in the first or 8 meV in the second, and that gain is counted. One that runs out of steps may have up to 50 meV left. The size correction (after Kumagai and Oba) uses a static permittivity of 67 to 90 by axis.", "Spin–orbit coupling is left out, and could move a level in the 6p shell of Pb by half an eV or more, though hardly one in its 6s shell.", "Only the nearest neighbours are listed, so longer bonds may be left out. In such a compound of Bi and V, HSE06's gap may be too wide as well as too narrow, and the levels' depths err with it. The edges' error also passes into the formation energies of charged states, and of those with a shallow or localised carrier.", "The remaining notes are on the crystal's structure and ground state.", "With spin–orbit coupling a gap in r²SCAN is usually too narrow, so it needn't be nearer the real one than the gap without."], "values": {"host_band_gap_eV": 3.29, "stable_charges": [1, -1], "transition_levels": [{"charges": "+1/-1", "above_valence_band_eV": 0.89, "below_conduction_band_eV": 2.4}], "formation_energy_with_fermi_level_at_valence_band_top_eV": {"+1": 0.16, "0": 1.19, "-1": 1.93}, "formation_energy_with_fermi_level_in_mid_gap_eV": 0.29, "growth_for_these_energies": {"favours_the_defect": "most", "chemical_potentials_from_elements_at_0_K_eV": {"Pb": -2.3, "Bi": -2.38}, "in_equilibrium_with": ["O₂ gas at 1000 K and 1 bar", "solid Pb₂V₂O₇ from the Materials Project"]}, "capture_of_a_carrier": {"charge_before": 0, "captures": "electron", "zero_phonon_line_eV": 2.55, "relaxation_energy_eV": 0.6, "mean_phonon_energy_meV": 64, "huang_rhys_factor": null, "classical_barrier_to_nonradiative_capture_eV": null, "emission_peak_if_radiative_eV": 1.95, "emission_width_at_300_K_eV": 0.5}}, "structure": {"origin_choice": 2, "cell": {"a": 5.121, "c": 11.621}, "sites": [["Bi", "4a", 0, 0.25, 0.125], ["V", "4b", 0, 0.25, 0.625], ["O", "16f", 0.1391, 0.0011, 0.7037]], "relaxed_in": "r²SCAN", "starting_structure": "a calculated one from the Materials Project"}, "ground_state": {"method": "r²SCAN", "program": "our DFT code", "energy_above_hull_meV_per_atom": 0, "magnetic_order": "none"}, "notes_on_the_results": {"notes": ["Aligned by the mean electrostatic potential, HSE06's valence-band top lies 0.46 eV below r²SCAN's, and its conduction-band bottom 0.42 eV above r²SCAN's, whose gap is 2.41 eV with the supercell's settings. These values leave out spin–orbit coupling, which narrows the ground state's gap by 0.14 eV. Unless it is said below, a deep level stays put while those edges move, so its depth changes by that edge's shift.", "The formation energies and levels are from single points in our DFT code with r²SCAN, at the same k-point, on the structures that VASP relaxed: the perfect cell's and the defect's at charges of +1, 0 and −1. The elements' energies are our DFT code's too, as the chemical potentials are. The structures, the spins, the orbitals that decide which states count and the relaxation that follows a capture are VASP's. So are r²SCAN's own gap and band edges above, and the energy by which the perfect crystal traps a carrier, which therefore compares only roughly with the energies here.", "The level (+1/−1) takes more than one electron at once (negative U), and there the charge 0 lies 0.14 eV higher.", "At a charge of −1, it has 8 O at 2.55 Å, where Bi had 8 O at 2.43 to 2.47 Å. At a charge of +1, it has 8 O at 2.31 to 2.42 Å, where Bi had 8 O at 2.43 to 2.47 Å.", "At a charge of 0 the defect can capture an electron from the conduction-band bottom, which frees 2.55 eV. The atoms then move, by 1.5 amu^½ Å in mass-weighted distance, and give 0.60 eV to phonons, so the emission peaks at 1.95 eV. Of that relaxation, 0.26 eV is the correction for the cell's size, mostly for the ions' polarisation beyond it. The motion and its forces are only those within the cell. By the forces that set off that motion, the phonons' mean energy is 64 meV. That makes the band 0.46 eV wide at half its height in the cold, and 0.50 eV at 300 K. The classical barrier to capture and the Huang–Rhys factor are too sensitive to the small forces that were left on the initial structure to be given. Any error in HSE06's gap passes into these energies. This capture is at the level (0/−1), 0.74 eV above the valence-band top and 2.55 eV below the conduction-band bottom. That isn't among the levels above, since the state at a charge of 0 misses being stable by 0.14 eV where it comes nearest. In that state, with one unpaired electron, it has 8 O at 2.44 to 2.50 Å, where Bi had 8 O at 2.43 to 2.47 Å. Stiff modes rule the phonons' mean energy, so a Huang–Rhys factor made from it would be a lower bound. The electron is taken from its band's edge, though by this method it first traps itself in this crystal, by 0.42 eV, which would lower the zero-phonon line by as much. In our tests in GaN, this method's emission peaks were 0.15 to 0.9 eV too low.", "O₂ is taken as no richer than at 1000 K and 1 bar, and all else is at 0 K. With the Fermi level less than 1.36 eV below the conduction-band bottom its energy is below zero, so it would form until it had pushed the Fermi level back.", "The remaining notes are on the crystal's structure and ground state.", "The crystal's relaxation began in space group C2/c with 12 atoms in the primitive cell, and ended within 0.03 Å of the higher symmetry of space group I4_1/a.", "Without spin–orbit coupling, a wide gap in r²SCAN of an oxide of Bi is typically within about 10% of the measured edge of absorption."]}, "run_times": {"this_property": ["Our DFT code, r²SCAN single point, 6 runs: from 6 s (12 atoms, 75 k-points) to 44 s (60 atoms, 1 k-point, spin-polarised) on 4 vCPUs, summing to 2.6 min.", "Our DFT code, r²SCAN single point with band energies (12 atoms, 75 k-points, bands at 125 k-points): 9 s on 16 vCPUs (AMD EPYC).", "Our DFT code, r²SCAN single point with band energies (12 atoms, 128 k-points, bands at 4 k-points): 12 s on 4 vCPUs (AMD EPYC).", "Our DFT code, HSE06 single point with band energies (12 atoms, 75 k-points, bands at 7 k-points): 92 s on 16 vCPUs (AMD EPYC).", "Our DFT code, r²SCAN DFPT Γ-point phonons, permittivity and Born charges with their ground state (12 atoms, 96 k-points, further k-points of its own for the field's response): 28 s on 16 vCPUs (AMD EPYC).", "Our DFT code, r²SCAN DFPT Γ-point phonons with their ground state (12 atoms, 384 k-points): 54 s on 16 vCPUs (AMD EPYC).", "pydefect, finite-size charge corrections, 8 runs: 2 to 3 s each on 4 vCPUs (AMD EPYC), summing to 20 s.", "Its runs, timed or not, include those on the perfect crystal, and any on an element, but not those behind its hull of competing phases."]}}